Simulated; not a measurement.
{"formula": "Sc3TaNb2C6", "space_group": "C2/m", "property": "relaxed structure and formation energy", "method": {"name": "r²SCAN", "program": "dft", "known_error": "On alloys and other crystals with few anions or none in our tests, it missed measured formation enthalpies by 0.05 eV per atom and volumes by 1.5% on average. Its competing phases and elements may have used any of our builds. Put on one zero, their energies agreed within 0.13 meV per atom in nine of ten, but about one magnetic run in fifty ended in another state."}, "notes": ["A learned potential took the relaxation's first steps, and DFT finished it. No distortion of lower symmetry was looked for, except any that an order of spins or orbitals brings, so the crystal may be unstable against one.", "The values with spin–orbit coupling rest on a further run, with no atom moved. All the others leave it out.", "The hull is built from a list of measured and predicted phases of these elements, in the same method. Most of those were relaxed by a learned potential and then loosely by DFT, which in a few left the potential's cell as it was.", "In our tests the cohesive energies of 22 transition metals missed by 0.4 eV per atom on average, and a compound carries its elements' errors in proportion.", "The states at the Fermi level are averaged over about 0.1 eV.", "A label such as Sc1 counts that element's sites, in the structure's order.", "Our list of phases has no other structure of this formula, so none was compared."], "structure": {"cell": {"a": 5.541, "b": 9.599, "c": 5.614, "beta": 109.25}, "sites": [["Sc", "2a", 0, 0, 0], ["Sc", "4g", 0, 0.3329, 0], ["Ta", "2d", 0, 0.5, 0.5], ["Nb", "4h", 0, 0.1666, 0.5], ["C", "4i", 0.2463, 0, 0.7349], ["C", "8j", 0.2443, 0.334, 0.735]], "relaxed_in": "r²SCAN", "before_relaxation": {"source": "a calculated one from the Alexandria database", "space_group": "C2/m", "cell": {"a": 5.557, "b": 9.628, "c": 5.63, "beta": 109.22}, "sites": [["Sc", "2a", 0, 0, 0], ["Sc", "4g", 0, 0.3329, 0], ["Ta", "2d", 0, 0.5, 0.5], ["Nb", "4h", 0, 0.1666, 0.5], ["C", "4i", 0.2473, 0, 0.7363], ["C", "8j", 0.2445, 0.3342, 0.7364]]}}, "values": {"formation_energy_eV_per_atom": -0.774, "energy_above_hull_meV_per_atom": 1, "cohesive_energy_eV_per_atom": 7.32, "band_gap_eV": 0.0, "states_at_fermi_level_per_eV_per_atom": 0.13, "unenhanced_sommerfeld_coefficient_mJ_per_K2_per_mol_of_atoms": 0.3, "density_g_per_cm3": 6.76, "volume_Å3_per_atom": 11.75, "magnetic_order": "none", "formation_energy_with_spin_orbit_eV_per_atom": -0.773, "band_gap_with_spin_orbit_eV": 0.0, "states_at_fermi_level_with_spin_orbit_per_eV_per_atom": 0.13, "dimensions_of_bonding": 3, "is_polar": false, "nearest_neighbours_Å": {"Ta–C": 2.22, "Nb–C": 2.23, "Sc–C": 2.32}, "neighbours": {"Sc1": "6 C (4 at 2.32 and 2 at 2.33 Å), 6 Sc at 3.20 Å, 2 Ta at 3.23 Å and 4 Nb at 3.23 Å [ScC₆ octahedron, angles 87 to 93°]", "Sc2": "6 C at 2.32 Å, 6 Sc (5 at 3.20 and 1 at 3.21 Å), 4 Nb at 3.23 Å and 2 Ta at 3.23 Å [ScC₆ octahedron, angles 87 to 93°]", "Ta": "6 C at 2.22 Å, 6 Nb at 3.20 Å and 6 Sc at 3.23 Å [TaC₆ octahedron]", "Nb": "6 C at 2.23 Å, 3 Nb at 3.20 Å, 3 Ta at 3.20 Å and 6 Sc at 3.23 Å [NbC₆ octahedron]", "C1": "1 Ta at 2.22 Å, 2 Nb at 2.23 Å and 3 Sc (2 at 2.32 and 1 at 2.33 Å)", "C2": "1 Ta at 2.22 Å, 2 Nb at 2.23 Å and 3 Sc at 2.32 Å"}, "lowest_mixture_of_other_formulas": [{"formula": "ScNbC2", "space_group": "R-3m", "share_of_atoms": 0.667, "formation_energy_eV_per_atom": -0.748, "structure_is_from": "OQMD"}, {"formula": "ScTaC2", "space_group": "R-3m", "share_of_atoms": 0.333, "formation_energy_eV_per_atom": -0.829, "structure_is_from": "OQMD"}], "energy_above_that_mixture_meV_per_atom": 1}, "notes_on_the_results": {"notes": ["Through its 6 C, each Sc shares edges with 6 Sc, 2 Ta and 4 Nb, and corners with 2 Ta and 4 Nb. Through its 6 C, Ta shares edges with 6 Sc and 6 Nb, and corners with 6 Sc. Through its 6 C, Nb shares edges with 6 Sc, 3 Ta and 3 Nb, and corners with 6 Sc.", "The formation energy is relative to hcp Sc (ferromagnetic in r²SCAN, unlike the real metal; the moments lower that metal by about 40 meV per Sc atom), bcc Ta, bcc Nb and graphite.", "No lower state came from starting with parallel spins."]}, "run_times": {"relaxation_and_ground_state": ["The learned potential PET-MAD, first guess at the structure, which DFT may not use (12 atoms): 12 s on 4 vCPUs (AMD EPYC).", "r²SCAN single point, 2 runs (12 atoms): 12 s (4×4×4 k-mesh, spin-polarised) and 14 s (252 k-points, light settings) on 4 vCPUs (AMD EPYC).", "r²SCAN single point, 3 runs (12 atoms): from 8 s (252 k-points, spin-polarised, light settings) to 11 s (648 k-points) on 16 vCPUs (AMD EPYC), summing to 28 s.", "r²SCAN relaxation, 2 runs (12 atoms): 10 s (256 k-points, 5 steps) and 21 s (648 k-points, 4 steps) on 16 vCPUs (AMD EPYC).", "r²SCAN single point with band energies (12 atoms, 288 k-points, bands at 452 k-points): 19 s on 16 vCPUs (AMD EPYC).", "r²SCAN single point with density of states (12 atoms, 135 k-points, 1,080-point k-mesh for the density of states): 12 s on 16 vCPUs (AMD EPYC).", "r²SCAN+SOC single point with density of states (12 atoms, 135 k-points, 1,080-point k-mesh for the density of states): 37 s on 16 vCPUs (AMD EPYC).", "Together these used 36 vCPU-minutes."]}}